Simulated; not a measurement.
{"layers_of": "H", "formula": "H", "series": "Only the coverage changes.", "face": "Mo(321)", "about": "Part of a network of reactions for the thermal atomic layer deposition of Mo on itself. The slab was cut from the crystal at rev-vdW-DF2's lattice (a = 3.149 Å), and is 8.2 Å thick, with its lowest 45% of atoms held. It has narrow (110) terraces, between close-packed steps. In rev-vdW-DF2's tests of this slab with Cl, CO and an adatom, a finer k-mesh than the energies' moved an energy of adsorption by up to 0.02 eV (0.9%), a wider cell (where the site was the same) by 0.010 eV (0.5%), and more held layers by 0.007 eV (0.4%), where the percentages are of those energies' mean size.", "method": "Plane-wave PAW DFT in our DFT code. rev-vdW-DF2 made the structures and vibrations, from starts that learned potentials proposed, and r²SCAN+rVV10, optB88-vdW and RPBE are single points on those structures. optB88-vdW is close kin to rev-vdW-DF2, so their agreement shows little. RPBE has no dispersion, so it binds large fragments too weakly, to the slab and to each other. A star marks what is adsorbed. Energies are electronic, with no zero-point energy unless they say so. PET-MAD ran with D3 dispersion. The slab is Mo66, with its lowest 30 atoms held, in a cell of 1.11 nm² by 22.5 Å, with a dipole correction. Its k-mesh is 2×2 shifted for structures and 3×3 for energies, which are extrapolated from a Gaussian smearing of 0.2 eV. Each energy had a search for lower electronic states. rev-vdW-DF2's also tested for a magnet, and the other methods have spin only where it found one. Each layer is the lowest that was found with every copy whole and touching the slab, and with no atom of the slab over about 1.8 Å from its site. It has to repeat with the cell, so an order that doesn't fit is missed. Copies may not come within bonding distance, of about 1.25 single bonds, except by metal, Si or B atoms, or as bare P. Nothing here tests a layer against breaking up, or against a compound of the film.", "known_errors": ["Against 9 binding energies of H, O and small molecules on Ru, Rh and Ir, derived from measurements, the mean absolute error was 0.33 eV (29% of the mean size) in rev-vdW-DF2, 0.49 (43%) in r²SCAN+rVV10, 0.33 (29%) in optB88-vdW and 0.29 (25%) in RPBE. In rev-vdW-DF2, all of them were too strong. RPBE's error is mostly that of NH₃ and two alkanes, which it binds too weakly or not at all. In rev-vdW-DF2, 7 differences between them of over 0.2 eV (0.61 on average) were 25% off, and 100% had the right sign. So rev-vdW-DF2 missed our pass mark (0.2 eV and 25%, with differences under 50% off and 85% right in sign). Trends between faces are barely tested. No measured case had a halogen, a precursor or a large ligand, or was on Mo or a compound.", "Against the 7 densest layers seen in vacuum on Ru and Rh, the mean absolute error was 0.10 of a layer (17% of the mean size) in rev-vdW-DF2, 0.14 (23%) in r²SCAN+rVV10, 0.10 (17%) in optB88-vdW and 0.08 (14%) in RPBE. Ours end where one more molecule binds by under 30 kT, partly at assumed temperatures, and Cl's and Br's were 56% and 31% too dense in rev-vdW-DF2, though slow sticking may limit the measured ones. Against 2 measured falls of binding with coverage on Ru, the mean absolute error was 0.18 eV (41% of the mean size) in rev-vdW-DF2, 0.15 (34%) in r²SCAN+rVV10, 0.18 (40%) in optB88-vdW and 0.07 (16%) in RPBE. So rev-vdW-DF2 met our pass mark (20% in the layers, and 0.2 eV and 50% in the falls). No measured case was of a large ligand, or on Mo or a compound.", "For 42 random fragments and faces, a search twice as long from another seed differed by 0.010 eV a copy on average over 216 counts (4% of their mean change with coverage), and 0.24 at worst, where no atom of the slab had moved by over 0.8 Å. Where one had, it was 0.037 eV a copy on average over 69 counts (11% of their mean change with coverage), and 0.23 at worst.", "In 54 random cases with no spin in the narrower cells, VASP's r²SCAN+rVV10 gave the changes in a copy's mean energy with coverage within 0.011 eV of this program's on average (2.4% of their mean size), and 0.05 eV at worst."], "search": "At each count the learned potential PET-MAD began 64 to 80 relaxations, of ordered and random arrangements and of changes to the lowest. Another learned potential also ranked the lowest, with short anneals. DFT relaxed up to 4 of each count, and a lower one may exist.", "reaction": "½ H2(g) → H*", "how_to_read": "A further copy's energy is the mean for those added since the row before. Structures have z from the clean slab's highest atom. Only the last listed copy vibrates, with everything else still, and it needn't be a typical one.", "clean_face_in_rev-vdW-DF2": {"sides_Å": [[9.96, 0.0], [-1.99, 11.18]], "repeats_of_its_smallest_cell": 6, "work_function_eV": 4.45, "highest_atoms_Å": "Mo 5.02 -0.02 -2.32; Mo 5.02 9.29 -2.31; Mo 3.02 1.84 -2.32; Mo 7.01 7.43 -2.32; Mo -0.96 5.56 -2.31; Mo 1.03 3.70 -2.32; Mo 6.00 2.38 -1.45; Mo 7.99 0.52 -1.45; Mo 4.01 4.24 -1.45; Mo 7.99 9.83 -1.45; Mo 0.03 7.97 -1.45; Mo 2.02 6.10 -1.45; Mo 0.97 10.40 -0.74; Mo 2.96 8.54 -0.74; Mo 0.97 1.08 -0.74; Mo 4.95 6.67 -0.74; Mo 6.94 4.81 -0.74; Mo 8.93 2.95 -0.74; Mo 3.97 10.88 0.00; Mo 5.96 9.02 0.00; Mo 3.96 1.57 0.00; Mo 7.95 7.16 0.00; Mo -0.02 5.30 0.00; Mo 1.97 3.43 0.00"}, "layers": [{"copies": 1, "per_nm²": 0.9, "each_further_copy_eV": {"rev-vdW-DF2": -0.77, "r²SCAN+rVV10": -0.9, "optB88-vdW": -0.75, "RPBE": -0.69, "range": "0.21 eV, 27% of their mean size (0.15 eV without RPBE)", "signs": "agree"}, "in_rev-vdW-DF2": {"copies_by_their_bonds": {"H to 2 Mo": 1}, "bonds_to_the_slab_Å": {"H–Mo": "1.90"}, "mean_bader_charge_e": -0.46, "work_function_eV": 4.55, "largest_move_of_a_slab_atom_Å": 0.08, "the_last_copy's_wavenumbers_cm-1": "349 1170 1263", "structure_Å": "H 2.98 11.83 1.38"}}, {"copies": 3, "per_nm²": 2.7, "each_further_copy_eV": {"rev-vdW-DF2": -0.73, "r²SCAN+rVV10": -0.85, "optB88-vdW": -0.71, "RPBE": -0.62, "range": "0.23 eV, 32% of their mean size (0.14 eV without RPBE)", "signs": "agree"}, "mean_of_all_copies_eV": {"rev-vdW-DF2": -0.75, "r²SCAN+rVV10": -0.87, "optB88-vdW": -0.72, "RPBE": -0.64}, "in_rev-vdW-DF2": {"copies_by_their_bonds": {"H to 2 Mo": 2, "H to 3 Mo": 1}, "bonds_to_the_slab_Å": {"H–Mo": "1.90 to 2.02"}, "to_the_nearest_other_copy_Å": "3.91 to 4.48", "mean_bader_charge_e": -0.46, "work_function_eV": 4.64, "largest_move_of_a_slab_atom_Å": 0.09, "the_last_copy_is_bonded": "H to 3 Mo", "the_last_copy's_wavenumbers_cm-1": "838 874 1131", "structure_Å": "H 5.00 0.68 1.38; H -2.95 8.12 1.38; H 5.12 4.96 0.07"}}, {"copies": 6, "per_nm²": 5.4, "each_further_copy_eV": {"rev-vdW-DF2": -0.74, "r²SCAN+rVV10": -0.86, "optB88-vdW": -0.71, "RPBE": -0.63, "range": "0.23 eV, 31% of their mean size (0.15 eV without RPBE)", "signs": "agree"}, "mean_of_all_copies_eV": {"rev-vdW-DF2": -0.74, "r²SCAN+rVV10": -0.86, "optB88-vdW": -0.72, "RPBE": -0.64}, "in_rev-vdW-DF2": {"copies_by_their_bonds": {"H to 2 Mo": 4, "H to 3 Mo": 2}, "bonds_to_the_slab_Å": {"H–Mo": "1.88 to 2.02"}, "to_the_nearest_other_copy_Å": "2.73 to 3.99", "mean_bader_charge_e": -0.44, "work_function_eV": 4.88, "largest_move_of_a_slab_atom_Å": 0.11, "the_last_copy_is_bonded": "H to 2 Mo", "the_last_copy's_wavenumbers_cm-1": "332 1184 1293", "structure_Å": "H 5.01 9.98 1.37; H -0.84 10.55 0.04; H 7.11 3.09 0.05; H 0.99 4.44 1.42; H 3.03 2.62 1.40; H 4.97 0.67 1.40"}}, {"copies": 9, "per_nm²": 8.1, "each_further_copy_eV": {"rev-vdW-DF2": -0.73, "r²SCAN+rVV10": -0.86, "optB88-vdW": -0.71, "RPBE": -0.63, "range": "0.23 eV, 31% of their mean size (0.15 eV without RPBE)", "signs": "agree"}, "mean_of_all_copies_eV": {"rev-vdW-DF2": -0.74, "r²SCAN+rVV10": -0.86, "optB88-vdW": -0.72, "RPBE": -0.63}, "in_rev-vdW-DF2": {"copies_by_their_bonds": {"H to 2 Mo": 6, "H to 3 Mo": 3}, "bonds_to_the_slab_Å": {"H–Mo": "1.88 to 2.02"}, "to_the_nearest_other_copy_Å": "2.72 to 2.75", "mean_bader_charge_e": -0.44, "work_function_eV": 5.14, "largest_move_of_a_slab_atom_Å": 0.12, "the_last_copy_is_bonded": "H to 2 Mo", "the_last_copy's_wavenumbers_cm-1": "327 1172 1285", "structure_Å": "H 7.11 3.10 0.03; H 4.98 0.70 1.40; H 6.97 8.13 1.42; H 3.05 2.63 1.40; H -0.93 6.33 1.42; H -0.85 10.51 0.04; H 9.10 1.20 0.04; H 1.04 4.46 1.41; H 5.00 10.01 1.41"}}, {"copies": 12, "per_nm²": 10.8, "each_further_copy_eV": {"rev-vdW-DF2": -0.68, "r²SCAN+rVV10": -0.79, "optB88-vdW": -0.64, "RPBE": -0.54, "range": "0.25 eV, 38% of their mean size (0.15 eV without RPBE)", "signs": "agree"}, "mean_of_all_copies_eV": {"rev-vdW-DF2": -0.73, "r²SCAN+rVV10": -0.84, "optB88-vdW": -0.7, "RPBE": -0.61}, "in_rev-vdW-DF2": {"copies_by_their_bonds": {"H to 3 Mo": 6, "H to 2 Mo": 6}, "bonds_to_the_slab_Å": {"H–Mo": "1.89 to 2.02"}, "to_the_nearest_other_copy_Å": "2.73", "mean_bader_charge_e": -0.44, "work_function_eV": 5.1, "largest_move_of_a_slab_atom_Å": 0.12, "the_last_copy_is_bonded": "H to 2 Mo", "the_last_copy's_wavenumbers_cm-1": "338 1173 1293", "structure_Å": "H 7.10 3.06 0.04; H 5.03 0.74 1.42; H 7.03 8.20 1.42; H 3.05 2.61 1.41; H -0.93 6.34 1.41; H 1.12 8.65 0.03; H 3.12 6.78 0.04; H -0.87 10.51 0.04; H 9.09 1.20 0.03; H 1.05 4.47 1.42; H 5.11 4.92 0.03; H 5.04 10.06 1.42"}}, {"copies": 15, "per_nm²": 13.5, "each_further_copy_eV": {"rev-vdW-DF2": -0.44, "r²SCAN+rVV10": -0.53, "optB88-vdW": -0.35, "RPBE": -0.25, "range": "0.28 eV, 71% of their mean size (0.18 eV without RPBE)", "signs": "agree"}, "mean_of_all_copies_eV": {"rev-vdW-DF2": -0.67, "r²SCAN+rVV10": -0.78, "optB88-vdW": -0.63, "RPBE": -0.54}, "in_rev-vdW-DF2": {"copies_by_their_bonds": {"H to 3 Mo": 12, "H to 2 Mo": 3}, "bonds_to_the_slab_Å": {"H–Mo": "1.88 to 2.10"}, "to_the_nearest_other_copy_Å": "2.13 to 2.73", "mean_bader_charge_e": -0.43, "work_function_eV": 4.94, "largest_move_of_a_slab_atom_Å": 0.13, "the_last_copy_is_bonded": "H to 3 Mo", "the_last_copy's_wavenumbers_cm-1": "684 948 1276", "structure_Å": "H 8.04 5.40 0.86; H 1.73 5.32 0.50; H 7.76 9.03 0.47; H -0.76 10.54 0.06; H 3.17 6.85 0.08; H 0.09 3.55 0.87; H 6.07 7.30 0.91; H 7.09 2.98 0.06; H 5.06 10.09 1.40; H 3.06 2.63 1.43; H 9.11 1.13 0.04; H 5.08 4.89 0.08; H 5.07 0.79 1.42; H -0.24 7.17 0.46; H 1.20 8.71 0.06"}}, {"copies": 18, "per_nm²": 16.2, "each_further_copy_eV": {"rev-vdW-DF2": -0.56, "r²SCAN+rVV10": -0.65, "optB88-vdW": -0.52, "RPBE": -0.46, "range": "0.19 eV, 35% of their mean size (0.13 eV without RPBE)", "signs": "agree"}, "mean_of_all_copies_eV": {"rev-vdW-DF2": -0.65, "r²SCAN+rVV10": -0.76, "optB88-vdW": -0.61, "RPBE": -0.52}, "in_rev-vdW-DF2": {"copies_by_their_bonds": {"H to 3 Mo": 12, "H to 2 Mo": 6}, "bonds_to_the_slab_Å": {"H–Mo": "1.87 to 2.16"}, "to_the_nearest_other_copy_Å": "2.52 to 2.73", "mean_bader_charge_e": -0.41, "work_function_eV": 5.18, "largest_move_of_a_slab_atom_Å": 0.2, "the_last_copy_is_bonded": "H to 3 Mo", "the_last_copy's_wavenumbers_cm-1": "799 868 1255", "structure_Å": "H 9.19 -0.41 0.01; H 3.20 5.16 0.02; H 7.39 1.69 -0.07; H 1.21 7.03 0.02; H 5.40 3.56 -0.06; H -0.78 8.89 0.02; H 3.10 2.78 1.40; H 1.09 4.64 1.41; H 5.10 10.27 1.41; H -0.90 6.51 1.42; H 8.35 4.23 0.63; H 0.35 11.65 0.63; H 4.37 7.96 0.63; H 2.34 9.80 0.64; H 6.36 6.10 0.64; H 3.12 12.12 1.41; H 7.07 8.38 1.42; H 0.38 2.35 0.63"}}, {"copies": 24, "per_nm²": 21.6, "each_further_copy_eV": {"rev-vdW-DF2": -0.16, "r²SCAN+rVV10": -0.22, "optB88-vdW": -0.12, "RPBE": 0.01, "range": "0.23 eV, 180% of their mean size (0.10 eV without RPBE)", "signs": "too near zero to tell"}, "mean_of_all_copies_eV": {"rev-vdW-DF2": -0.53, "r²SCAN+rVV10": -0.62, "optB88-vdW": -0.49, "RPBE": -0.39}, "in_rev-vdW-DF2": {"copies_by_their_bonds": {"H to 2 Mo": 12, "H to 3 Mo": 12}, "bonds_to_the_slab_Å": {"H–Mo": "1.86 to 2.01"}, "to_the_nearest_other_copy_Å": "1.89 to 2.34", "mean_bader_charge_e": -0.38, "work_function_eV": 5.23, "largest_move_of_a_slab_atom_Å": 0.25, "the_last_copy_is_bonded": "H to 3 Mo", "the_last_copy's_wavenumbers_cm-1": "853 979 1299", "structure_Å": "H 5.12 10.18 1.45; H 4.89 3.05 -0.10; H 6.88 10.50 -0.10; H 0.98 11.25 1.02; H 2.97 9.39 1.02; H -1.01 3.80 1.02; H 5.11 4.93 -0.04; H 3.13 2.73 1.45; H 6.95 5.66 1.02; H -0.87 10.52 -0.04; H 7.11 8.31 1.45; H 0.98 1.94 1.02; H 1.12 8.66 -0.04; H 4.96 7.52 1.02; H -1.08 8.64 -0.10; H 2.90 4.92 -0.10; H 3.11 6.79 -0.04; H 1.14 4.59 1.45; H -0.85 6.45 1.45; H 0.91 6.78 -0.10; H 6.89 1.19 -0.10; H 7.10 3.07 -0.04; H 5.12 0.87 1.45; H 9.09 1.21 -0.04"}}, {"copies": 26, "per_nm²": 23.4, "each_further_copy_eV": {"rev-vdW-DF2": 0.32, "r²SCAN+rVV10": 0.31, "optB88-vdW": 0.38, "RPBE": 0.44, "range": "0.13 eV, 36% of their mean size (0.07 eV without RPBE)", "signs": "agree"}, "mean_of_all_copies_eV": {"rev-vdW-DF2": -0.46, "r²SCAN+rVV10": -0.55, "optB88-vdW": -0.42, "RPBE": -0.33}, "in_rev-vdW-DF2": {"copies_by_their_bonds": {"H to 3 Mo": 14, "H to 2 Mo": 11, "H to 1 Mo": 1}, "bonds_to_the_slab_Å": {"H–Mo": "1.70 to 2.12"}, "to_the_nearest_other_copy_Å": "1.79 to 2.36", "mean_bader_charge_e": -0.36, "work_function_eV": 5.21, "largest_move_of_a_slab_atom_Å": 0.5, "the_last_copy_is_bonded": "H to 3 Mo", "the_last_copy's_wavenumbers_cm-1": "878 957 1341", "structure_Å": "H 6.85 1.19 -0.14; H 7.12 8.33 1.45; H 1.14 8.67 -0.06; H 1.19 4.69 1.41; H 0.95 6.81 -0.09; H 7.06 3.06 -0.02; H 6.94 5.69 1.03; H -0.83 6.52 1.44; H 3.41 3.11 1.22; H 8.94 1.20 -0.01; H 6.88 10.52 -0.11; H 5.15 10.19 1.44; H 3.39 1.32 2.10; H 5.12 4.92 -0.03; H -0.85 10.52 -0.02; H 4.97 7.53 1.02; H 3.03 9.35 1.02; H 3.23 12.09 1.48; H 1.21 11.04 1.07; H 4.90 2.94 -0.09; H 2.93 4.99 -0.10; H 3.12 6.80 -0.05; H 8.87 8.65 -0.11; H 8.83 3.92 1.00; H 0.36 2.34 0.63; H 2.02 1.63 0.86"}}], "denser_layers": "The search stopped at our limit of 24 copies a nm². The last rows may lie past any real saturation.", "whether_the_methods_agree_on_further_copies": {"margin_eV": 0.05, "on_each_member's_sign": {"agree": 8, "disagree": 0, "too_close_to_tell": 1}, "on_each_pair's_order": {"agree": 30, "disagree": 0, "too_close_to_tell": 6}}, "run_times": ["a search for a fragment's layers with the learned potential PET-MAD (92 atoms): 1,230 s on 16 vCPUs (AMD EPYC).", "anneals by molecular dynamics, and relaxations with a learned potential, and not DFT, 9 runs (67 to 92 atoms): 80 to 141 s each on one shared H100.", "relaxations with a learned potential, and not DFT, 9 runs (67 to 92 atoms): 1 to 2 s each on one shared H100.", "rev-vdW-DF2 relaxation of a slab in our DFT code, 38 runs (66 to 92 atoms): 29 to 167 s each on 16 vCPUs (AMD EPYC).", "rev-vdW-DF2 single point on a slab in our DFT code, with a search for lower electronic states, 11 runs (66 to 92 atoms): 15 to 571 s each on 16 vCPUs (AMD EPYC).", "r²SCAN+rVV10 single point on a slab in our DFT code, with a search for lower electronic states, 10 runs (66 to 92 atoms): 109 to 292 s each on 16 vCPUs (AMD EPYC).", "optB88-vdW single point on a slab in our DFT code, with a search for lower electronic states, 10 runs (66 to 92 atoms): 31 to 78 s each on 16 vCPUs (AMD EPYC).", "RPBE single point on a slab in our DFT code, with a search for lower electronic states, 10 runs (66 to 92 atoms): 29 to 79 s each on 16 vCPUs (AMD EPYC).", "rev-vdW-DF2 force constants of an adsorbate by finite differences in our DFT code, 9 runs (67 to 92 atoms): 95 to 144 s each on 16 vCPUs (AMD EPYC)."]}